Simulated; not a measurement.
{"formula": "Ni", "space_group": "P6_3/mmc", "property": "surface energy and work function", "of": {"face": "(1 0 -1 1)", "terminations": ["Ni, with Ni at 0.86 Å and Ni at 1.03 Å beneath it as cut", "Ni, with Ni at 0.17 Å and Ni at 0.34 Å beneath it as cut"]}, "method": {"name": "r²SCAN on a slab", "program": "dft", "known_error": "In our r²SCAN tests on four faces of Fe and Ni, work functions were 0.25 to 1.0 eV too low, and Fe's mean surface energy matched measurement; other magnets' are untested."}, "notes": ["The slab was started in the crystal's magnetic order, and no other was tried at the face.", "The surface stress is rough: in our test on one face of a metal, it went from 0.8 to 1.9 N/m with the mesh and the thickness.", "The moments are sizes, for each element's outermost atoms, however deep those lie. Each is within a sphere whose radius is about 0.4 of its atom's shortest bond, so a change in that bond at the face changes the value by that alone.", "The cut breaks 63.4 Ni–Ni (2.46 to 2.47 Å) bonds per nm², for the two new faces together.", "The slab's two sides differ, so its energy and stress are their means, and any pair of numbers is in the order of the terminations.", "The slab is bare and stoichiometric. A learned potential (PET-OMat) chose its cut and starting positions, from which r²SCAN relaxed it, with its middle held. A reconstruction may have been missed, and no other thickness was tried.", "The remaining notes are on the crystal's structure and ground state.", "A crystal with this formula and space group has been made, but this one began from another, predicted structure, and needn't have the same arrangement of atoms.", "r²SCAN can give a metal moments that are too large, or that the real one lacks, and can choose the wrong order."], "caution": "The crystal's structure or ground state is in some doubt; see the notes after the results.", "values": {"mean_surface_energy_J_per_m2": 2.31, "work_function_eV": [4.74, 4.69], "mean_tensile_surface_stress_averaged_over_directions_N_per_m": 1.9, "outer_atoms_move_out_from_slab_middle_A": [{"Ni": -0.13}, {"Ni": -0.12}], "moment_within_spheres_of_topmost_atoms_μB": [{"Ni": 0.92}, {"Ni": 0.86}], "their_moment_within_spheres_in_the_crystal_μB": [{"Ni": 0.82}, {"Ni": 0.79}]}, "measured": ["Measured on Ni (Fm-3m): mean surface energy 2.3 J/m².", "Measured on Ni (Fm-3m): mean surface energy 1.9 J/m².", "Measured on Ni (A1 (fcc), Fm-3m): work function 5.01 eV (photoelectric emission).", "Measured on Ni (Fm-3m): work function 5.04 eV.", "Measured on Ni (Fm-3m): work function 5.35 eV."], "structure": {"cell": {"a": 2.458, "c": 8.069}, "sites": [["Ni", "2a", 0, 0, 0], ["Ni", "2c", "1/3", "2/3", 0.25]], "relaxed_in": "r²SCAN", "starting_structure": "a calculated one from the Alexandria database", "slab": {"atoms": 20, "thickness_A": 10.3, "surface_cell": {"a": 2.46, "b": 8.44, "gamma": 81.6}}}, "ground_state": {"method": "r²SCAN", "program": "dft", "energy_above_hull_meV_per_atom": 17, "magnetic_order": "ferromagnetic"}, "notes_on_the_results": {"notes": ["Another cut of this face gives 2.31 J/m².", "The remaining notes are on the crystal's structure and ground state.", "Another structure of this formula, a measured one (COD 9013024) in space group Fm-3m, lies 17 meV per atom below the crystal."]}, "run_times": {"this_property": ["The learned potential PET-OMat, first guess at the structure, which DFT may not use (4 atoms): 7 s on 4 vCPUs (AMD EPYC).", "The learned potential PET-OMat, screening and relaxations of candidate slabs, 3 runs (at most 96 atoms): from 23 s (1 face) to 90 s (14 faces) on 16 vCPUs, summing to 2.5 min.", "r²SCAN relaxation in a fixed cell, 4 runs (spin-polarised, cell with vacuum, 4 steps): from 12 s (8 atoms, 225 k-points) to 4.2 min (20 atoms, 75 k-points) on 16 vCPUs (Intel Xeon), summing to 8.5 min.", "r²SCAN single point, 4 runs (spin-polarised): from 37 s (4 atoms, 4,356 k-points) to 6.1 min (4 atoms, 4,928 k-points) on 4 vCPUs (Intel Xeon), summing to 11 min.", "r²SCAN single point, 4 runs (spin-polarised): from 80 s (20 atoms, 154 k-points, cell with vacuum) to 4.1 min (40 atoms, 88 k-points, cell with vacuum) on 16 vCPUs (Intel Xeon), summing to 12 min.", "Together these used 6.9 vCPU-hours.", "These runs were for 4 cuts of its faces together."]}}